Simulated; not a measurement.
{"material": "amorphous Y₅₉Si₄₁ oxide", "nominal_atomic_percent": {"O": 63.03, "Si": 15.16, "Y": 21.81}, "how_its_cells_were_made": "The learned potential PET-MAD-S 1.6 cooled 6 melts of about 100 atoms (starting temperature 4000 to 4400 K) at 87 to 96 K/ps, with its pressure corrected to DFT's, to 45% of their starting temperature, and then to 300 K in a few ps. VASP, in r²SCAN+rVV10 without spin, then relaxed each glass's atoms and volume at 0 K. Springs kept the hot anions from pairing. So fast a quench leaves more disorder than a real glass has, and the composition may really crystallise or unmix.", "cell": "Number 3 of 6. One cell's values scatter about the glass's.", "atoms_in_the_cell": {"O": 65, "Si": 16, "Y": 22}, "structure": {"method": "A learned potential's quench, last relaxed in r²SCAN+rVV10 by our DFT code.", "cubic_cell_side_angstrom": 11.067, "positions_angstrom": {"O": [[3.56, 1.9, 5.84], [1.05, 4.58, 9.61], [7.15, 5.46, 5.24], [1.32, 7.34, 7.1], [8.03, 5.01, 2.51], [5.84, 2.14, 11.05], [10.57, 5.49, 5.54], [1.04, 10.4, 9.6], [3.57, 10.85, 10.7], [10.27, 10.54, 6.83], [7.23, 5.0, 10.69], [4.6, 6.49, 2.55], [5.9, 10.4, 0.84], [3.75, 9.13, 1.59], [3.85, 0.82, 1.96], [10.47, 8.58, 8.6], [2.34, 6.36, 4.89], [9.45, 3.86, 10.74], [2.01, 6.56, 2.29], [0.14, 0.19, 3.28], [6.21, 8.36, 10.16], [0.45, 1.91, 9.18], [3.1, 2.54, 10.32], [10.33, 3.92, 7.94], [0.7, 7.28, 10.78], [1.15, 2.78, 1.54], [3.49, 5.7, 7.11], [8.9, 2.78, 6.11], [1.21, 2.67, 4.34], [10.07, 6.52, 1.49], [8.71, 1.72, 8.42], [0.16, 4.69, 2.93], [8.59, 0.52, 4.66], [10.17, 0.7, 0.29], [9.97, 2.56, 3.36], [9.29, 7.96, 6.38], [1.01, 8.76, 3.44], [9.93, 9.56, 1.78], [6.28, 7.34, 7.11], [3.43, 4.27, 3.15], [8.28, 9.85, 8.14], [6.25, 0.18, 3.69], [8.17, 0.72, 1.99], [7.17, 2.64, 3.42], [6.38, 9.91, 6.03], [6.17, 10.72, 9.25], [3.2, 8.51, 8.94], [3.53, 8.31, 6.13], [7.93, 4.27, 8.31], [8.3, 10.06, 10.93], [3.79, 10.9, 7.48], [6.11, 1.68, 6.55], [1.68, 0.01, 5.97], [5.67, 4.28, 1.55], [4.67, 3.19, 8.02], [1.8, 3.52, 7.42], [8.94, 7.1, 3.69], [4.02, 10.55, 4.79], [7.71, 7.35, 1.17], [5.62, 8.63, 3.99], [4.89, 3.97, 5.59], [3.17, 5.08, 0.6], [9.26, 6.24, 9.42], [1.31, 10.21, 1.2], [5.01, 5.77, 9.41]], "Si": [[8.56, 4.84, 9.84], [4.29, 10.61, 1.11], [3.25, 0.29, 6.01], [7.6, 1.07, 3.51], [4.87, 2.63, 6.5], [9.15, 10.85, 1.11], [5.6, 10.12, 4.63], [3.29, 5.58, 2.16], [0.41, 9.93, 2.49], [9.53, 9.17, 7.41], [6.63, 9.86, 10.56], [0.4, 3.07, 2.96], [0.69, 3.37, 8.58], [8.6, 6.51, 2.21], [2.73, 6.94, 6.39], [8.93, 3.12, 7.67]], "Y": [[3.27, 4.56, 9.23], [5.85, 4.61, 3.64], [10.54, 6.33, 7.52], [7.35, 7.66, 5.27], [5.78, 6.42, 0.28], [5.14, 8.94, 8.04], [4.06, 2.84, 1.22], [4.74, 1.31, 9.4], [7.78, 0.44, 6.73], [2.26, 8.78, 10.86], [0.22, 6.72, 3.81], [10.83, 1.03, 5.09], [10.08, 0.19, 9.24], [7.49, 3.19, 0.99], [3.39, 8.23, 3.59], [2.51, 4.07, 5.35], [9.06, 4.31, 4.45], [1.51, 1.05, 0.03], [1.71, 9.52, 7.73], [0.61, 5.22, 0.64], [5.87, 5.34, 7.42], [9.71, 7.91, 10.82]]}}, "density": {"method": "The volume that VASP's r²SCAN+rVV10 gave after the learned potential's quench.", "known_error": "It was 4% from the measured density (root mean square) in 45 oxide glasses and dense films.", "g_per_cm3": 4.22}, "thermal_conductivity": {"method": "Calculated by the harmonic theory of Allen and Feldman, in r²SCAN+rVV10 without spin, by our plane-wave PAW DFT code. That relaxed the cell's atoms again at its volume, to 0.003 eV/Å, and found its force constants by perturbation theory, at 500 eV and Γ. They were interpolated to 4×4×4 wavevectors, with the long-ranged forces of the Born charges. A mode's diffusivity sums its couplings to the others by the heat flux, and we gave that sum's delta function a Gaussian's standard deviation of 1.1 meV, which is four spacings of the lower half of the modes. The modes have Bose–Einstein statistics, and the structure is frozen at every temperature. Anharmonicity, the long free paths of sound waves, any electrons' heat and a film's interfaces are left out.", "known_error": "It usually reads low, and it failed its check on films. For about 55 bulk oxide glasses at room temperature, it gave a median 0.8 of the measured value, and 0.65 to 1.1 for eight in ten. About a quarter of those were measured as diffusivities, which we multiplied by our own heat capacities. For 19 oxide and nitride films the median was 0.8 too, but that range was 0.5 to 1.6, and it predicted the changes between one laboratory's films no better than assuming none. In–Zn and In–Ga–Zn oxides read 0.45 to 0.75, and no oxide of Hf or Zr could be checked. Other temperatures are nearly unchecked, and the cold values can be much lower still, as Si₃N₄'s was at 100 K.", "at_300_k_w_per_m_k": 0.759, "along_x_y_and_z_at_300_k_w_per_m_k": [0.799, 0.728, 0.751], "by_temperature_w_per_m_k": {"100 K": 0.415, "150 K": 0.556, "200 K": 0.649, "250 K": 0.713, "300 K": 0.759, "400 K": 0.819, "500 K": 0.853, "600 K": 0.875}}, "dielectric_response": {"method": "Perturbation theory in r²SCAN+rVV10 by our DFT code, on a shifted 2×2×2 mesh, with the ions' part from the harmonic modes at Γ. One soft mode can dominate that part in a cell.", "known_error": "These weren't themselves checked against measurements. In 356 oxide cells both constants were a median 2% above those of a method in VASP, whose static constant erred by about 25% against measured oxides. That one was 1.6 to 1.8 times too high for five of nine films with much La or Zr, and only 0.4 to 0.6 of the four highest measured constants, those of Nb₂O₅, SrTa₂O₆, LaLuO₃ and a bismuth borate.", "electronic_dielectric_constant": 3.26, "static_dielectric_constant": 12.6, "mean_born_charges_e": {"O": -2.03, "Si": 3.19, "Y": 3.68}}, "run_times": ["r²SCAN+rVV10 relaxation, perturbation theory with a field and Allen–Feldman sums in our DFT code (103 atoms): 519 s on 16 vCPUs (AMD EPYC)."]}